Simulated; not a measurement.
{"formula": "ScGe2", "space_group": "Cmcm", "property": "core-level shift in X-ray photoemission", "of": {"line": "Ge 3d", "reference": "germanium, in space group 227"}, "method": {"name": "r²SCAN without spin–orbit coupling, with a core electron lifted to the Fermi level on one atom in a supercell of 54 atoms, and the valence electrons relaxed (ΔSCF). Our own script subtracts the reference crystal's result", "program": "VASP 6.6.1, with our DFT code and pydefect 0.10.1 for a charged supercell's images", "known_error": "In our tests on 43 lines of metals it missed the measured shifts by 0.3 eV on average, and Pd's and Pt's in intermetallics were about 0.6 too high."}, "notes": ["The reference is counted from its valence band's top, so the shift is higher than it would be from its Fermi level, by up to its gap. The reference's hole is corrected for its periodic images, and that is subtracted with it.", "The sites of Ge are numbered as the structure lists them, and a value without a site is the mean over its atoms.", "A positive shift is a higher binding energy than the reference's. The initial-state part is from the level's depth in the ground state, and the screening part is positive where the hole is screened less well than in the reference. Satellites, vibrations and surfaces are left out.", "The level's depth is from the crystal's own cell, and the screening part from two runs of the supercell with the same settings, with the hole and without. There the hole's atom is a species of its own, and the others may have softer PAW files.", "The reference was calculated at its measured structure."], "structure": {"cell": {"a": 3.862, "b": 15.096, "c": 3.786}, "sites": [["Sc", "4c", 0, 0.103, 0.25], ["Ge", "4c", 0, 0.4444, 0.25], ["Ge", "4c", 0, 0.7482, 0.25]], "relaxed_in": "r²SCAN", "starting_structure": "a calculated one from the Materials Project"}, "values": {"binding_energy_from_the_fermi_level_eV": 28.52, "binding_energy_shift_eV": -0.84, "initial_state_part_eV": -0.47, "screening_part_eV": -0.37, "binding_energy_from_the_fermi_level_by_site_eV": {"Ge1": 28.5, "Ge2": 28.54}, "binding_energy_shift_by_site_eV": {"Ge1": -0.86, "Ge2": -0.82}, "initial_state_part_by_site_eV": {"Ge1": -0.56, "Ge2": -0.38}, "screening_part_by_site_eV": {"Ge1": -0.3, "Ge2": -0.44}, "counted_from": "the Fermi level", "reference_counted_from": "the valence band's top"}, "ground_state": {"method": "r²SCAN", "program": "our DFT code", "energy_above_hull_meV_per_atom": 21, "magnetic_order": "none"}, "notes_on_the_results": {"notes": ["The remaining notes are on the crystal's structure and ground state.", "An estimate puts this formula's other structure higher. It rests on a stored DFT result in our DFT code's r²SCAN."]}, "run_times": {"this_property": ["Our DFT code, r²SCAN DFPT permittivity and Born charges with their ground state (2 atoms, 9×9×9 k-mesh, 12×12×12 non-uniform k-mesh for the field's response in a reduced basis): 34 s on 4 vCPUs (Intel Xeon).", "pydefect, image-charge correction: 2 s on 4 vCPUs (AMD EPYC).", "Its runs, timed or not, include those on its reference."]}}